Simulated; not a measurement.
{"formula": "ZrN", "space_group": "P6_3/mmc", "property": "relaxed structure and formation energy", "method": {"name": "r²SCAN", "program": "dft", "known_error": "On compounds other than oxides and halides in our tests, it missed measured formation enthalpies by 0.06 eV per atom and volumes by 1.6% on average. Its competing phases and elements may have used any of our builds. Put on one zero, their energies agreed within 0.13 meV per atom in nine of ten, but about one magnetic run in fifty ended in another state."}, "notes": ["A learned potential took the relaxation's first steps, and DFT finished it. No distortion of lower symmetry was looked for, except any that an order of spins or orbitals brings, so the crystal may be unstable against one.", "The hull is built from a list of measured and predicted phases of these elements, in the same method. Most of those were relaxed by a learned potential and then loosely by DFT, which in a few left the potential's cell as it was.", "In our tests the cohesive energies of 22 transition metals missed by 0.4 eV per atom on average, and a compound carries its elements' errors in proportion.", "The states at the Fermi level are averaged over about 0.1 eV.", "The formation energy is relative to ω-Zr (lower in r²SCAN than its usual form) and N₂ molecules.", "The relaxed crystal is itself among the listed phases, one from the Materials Project."], "caution": "Some of these results are doubtful; see the notes after them.", "values": {"formation_energy_eV_per_atom": -1.894, "energy_above_hull_meV_per_atom": 59, "cohesive_energy_eV_per_atom": 7.13, "band_gap_eV": 0.0, "states_at_fermi_level_per_eV_per_atom": 0.25, "unenhanced_sommerfeld_coefficient_mJ_per_K2_per_mol_of_atoms": 0.59, "density_g_per_cm3": 7.25, "volume_Å3_per_atom": 12.06, "magnetic_order": "none", "dimensions_of_bonding": 3, "is_polar": false, "nearest_neighbours_Å": {"Zr–N": 2.29}, "neighbours": {"Zr": "6 N at 2.29 Å and 12 Zr (6 at 3.19 and 6 at 3.30 Å) [ZrN₆ trigonal prism]", "N": "6 Zr at 2.29 Å"}, "lowest_mixture_of_other_formulas": [{"formula": "Zr8N7", "space_group": "C2/m", "share_of_atoms": 0.5, "formation_energy_eV_per_atom": -1.837, "structure_is_from": "OQMD"}, {"formula": "Zr7N8", "space_group": "P-1", "share_of_atoms": 0.5, "formation_energy_eV_per_atom": -1.885, "structure_is_from": "OQMD"}], "energy_above_that_mixture_meV_per_atom": -33}, "measured": ["Measured on ZrN (B1, Fm-3m): Sommerfeld coefficient 1.33 mJ/(K²·mol of atoms) (low-temperature specific heat).", "Measured on ZrN (Fm-3m): Sommerfeld coefficient 1.33 mJ/(K²·mol of atoms) (nearly stoichiometric composition).", "Measured on ZrN (phase not stated): band gap 0 eV (metallic, no gap).", "Measured on ZrN (NaCl type, Fm-3m): cohesive energy 7.48 eV per atom.", "Measured on ZrN (NaCl type, Fm-3m): cohesive energy 7.25 eV per atom.", "Measured on ZrN (fcc, Fm-3m): density 7.09 g/cm³.", "Measured on ZrN (Fm-3m): density 7.32 g/cm³ (theoretical density).", "Measured on ZrN (cubic, Fm-3m): density 7.09 g/cm³ (298 K).", "Measured on ZrN (Fm-3m): formation enthalpy -87 kcal/mol (298 K).", "Measured on ZrN (cubic, Fm-3m): formation enthalpy -366 kJ/mol, or -1.9 eV/atom.", "Measured on ZrN (Fm-3m): volume 11.99 Å³/atom (diffraction)."], "structure": {"cell": {"a": 3.186, "c": 5.486}, "sites": [["Zr", "2c", "1/3", "2/3", 0.25], ["N", "2a", 0, 0, 0]], "relaxed_in": "r²SCAN", "before_relaxation": {"source": "a calculated one from the Materials Project", "space_group": "P6_3/mmc", "cell": {"a": 3.187, "c": 5.49}, "sites": [["Zr", "2c", "1/3", "2/3", 0.25], ["N", "2a", 0, 0, 0]]}}, "notes_on_the_results": {"notes": ["Through its 6 N, Zr shares edges with 12 Zr, and corners with 6 Zr (Zr–N–Zr 180°).", "The crystal lies 59 meV per atom above another structure of this formula, one from our own calculations in space group P6_3/mmc too but with its atoms arranged differently. That structure has a formation energy of −1.953 eV per atom and 12.1 Å³ per atom, and is listed with 8 atoms in its primitive cell. On its own mesh of k-points, that structure's gap is zero in r²SCAN.", "Another structure of this formula, a measured one (COD 1538058) in space group Fm-3m, lies 42 meV per atom below the crystal.", "No lower state came from starting with parallel spins."]}, "run_times": {"relaxation_and_ground_state": ["The learned potential PET-MAD, first guess at the structure, which DFT may not use (4 atoms): 15 s on 4 vCPUs (AMD EPYC).", "r²SCAN single point, 4 runs (4 atoms): from 5 s (196 k-points, spin-polarised) to 6 s (847 k-points, spin-polarised, light settings) on 4 vCPUs (AMD EPYC), summing to 22 s.", "r²SCAN relaxation (4 atoms, 1,008 k-points, 5 steps): 8 s on 4 vCPUs (AMD EPYC).", "r²SCAN relaxation (4 atoms, 5,292 k-points, 5 steps): 11 s on 16 vCPUs (AMD EPYC).", "r²SCAN single point with band energies (4 atoms, 1,008 k-points, bands at 348 k-points): 11 s on 4 vCPUs (AMD EPYC).", "Together these used 6.7 vCPU-minutes."]}}